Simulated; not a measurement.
{"formula": "Tm2OsB6", "space_group": "Pbam", "property": "Mössbauer parameters", "of": {"nucleus": "189Os"}, "method": {"name": "r²SCAN", "program": "our DFT code", "known_error": "These runs use's own PAW data, which differ from the ground state's."}, "notes": ["The parameters are for atoms at rest. Velocities are for the γ ray of 36.2 keV. The coupling is eQVzz, for the ground level's tabulated quadrupole moment Q of +860 mb (Stone, IAEA, INDC(NDS)-0833, 2021).", "The isomer shift is against a source of ¹⁸⁹Ir, from the density at the nucleus by a straight line that is fitted to the measured shifts of 5 sites. So few sites, none of them in an alloy, make the known error itself unsure, and three of them are complex ions, which we calculated in salts of our own choice. We haven't compared this nucleus's calculated couplings with measured ones. Any hyperfine field from the 4f moments of Tm is left out.", "Spin–orbit coupling is left out, which can move the gradients at and beside Os. In our tests it moved some heavy elements' by next to nothing, and Bi's in Bi₂Se₃ by over half.", "The remaining notes are on the crystal's structure and ground state.", "Tm is calculated as trivalent, with its 4f electrons held in the core, so their moment and levels are left out. Its PAW file is pslibrary's, regenerated with an added f projector that was set by agreement with VASP.", "The ground state's values with spin–orbit coupling are our DFT code's without it, plus the changes that VASP finds in r²SCAN, since our DFT code can't add it with our PAW files that hold 4f electrons in the core."], "values": {"sites": {"Os": {"isomer_shift_mm_per_s": 0.02, "quadrupole_coupling_mm_per_s": 4.46, "Vzz_1e21_V_per_m2": 6.26, "asymmetry": 0.79, "Vzz_axis": "at 80° to its shortest bond (to B)"}}}, "structure": {"cell": {"a": 9.046, "b": 11.409, "c": 3.609}, "sites": [["Tm", "4g", 0.0561, 0.1264, 0], ["Tm", "4g", 0.1792, 0.414, 0], ["Os", "4g", 0.1372, 0.6787, 0], ["B", "4h", 0.018, 0.2868, 0.5], ["B", "4h", 0.0533, 0.5666, 0.5], ["B", "4h", 0.1085, 0.9699, 0.5], ["B", "4h", 0.1312, 0.815, 0.5], ["B", "4h", 0.2089, 0.2337, 0.5], ["B", "4h", 0.2482, 0.5796, 0.5]], "relaxed_in": "r²SCAN", "starting_structure": "a calculated one from the Materials Project"}, "ground_state": {"method": "r²SCAN", "program": "our DFT code", "energy_above_hull_meV_per_atom": 0, "magnetic_order_without_4f_moments": "none"}, "notes_on_the_results": {"notes": ["By Löwdin's projections in our DFT code, Os's d orbitals hold 6.75 electrons, and dxy + dx²−y² − (dxz + dyz)/2 − dz² is −0.11, with z along the axis of Vzz. These counts move charge from anions to cations, so they compare only between sites with like neighbours, and to about 0.03 electron. A positive imbalance makes Vzz more positive, but uneven p orbitals, which aren't counted, often outweigh it."]}, "run_times": {"this_property": ["Our DFT code, r²SCAN single point with electric field gradients (36 atoms, 280 k-points): 61 s on 4 vCPUs (Intel Xeon).", "Our DFT code, r²SCAN single point with electric field gradients on a coarser k-mesh as a check (36 atoms, 144 k-points): 56 s on 4 vCPUs (Intel Xeon).", "Our DFT code, r²SCAN single point (36 atoms, 240 k-points): 33 s on 16 vCPUs (AMD EPYC).", "Together these used 17 vCPU-minutes."]}}